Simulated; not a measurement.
{"formula": "Hf12ZrN7", "space_group": "R-3", "property": "orbital make-up of the electronic states", "method": {"name": "r²SCAN, with Löwdin's projections of the states", "program": "our DFT code", "known_error": "In our tests on 61 crystals, our DFT code and VASP agreed within 0.05 eV on a centre and 1 point on a share nine times in ten, but another choice of orbitals often changes a share by 10 to 60% of itself, and typically moves a centre by 0.1 eV, or by 0.3 for an early metal's d and 0.7 for a metal's p."}, "notes": ["Our DFT code projects the states on free atoms' orbitals, made orthogonal by Löwdin's method, and our own script averages over energy, so counts and shares are approximate.", "A shell's centre is the mean energy of the middle 80% of its filled states, over all its element's atoms, and its marks are the means around their 10% and 90% points. Its count includes its share of the bonds, so a formally empty shell has one too.", "What a shell has below the lowest energy that is counted, as in the 2s bands of N, O and F, is left out, so its count can be short.", "Energies are from the Fermi level, and states are counted down to −12 eV. A shell may have gaps between its marks, so its centre is a mean and needn't be a level. Weight in a distant band can pull a mark far out, and the centre too.", "Densities of states are of both spins, and are converged to about 5%, except beside narrow peaks and in dips. Those at the Fermi level are averaged over about 0.1 eV, so beside a steep edge they take in its tail.", "The rest of the states lies in shells that aren't named, such as most elements' outer s, or in no orbital, as between the atoms. Most metals' empty p shells aren't projected on, so their neighbours' counts and shares take in part of that weight.", "These states are calculated without spin–orbit coupling, which would split Hf 5d."], "structure": {"cell": {"a": 11.523, "c": 7.895}, "sites": [["Hf", "18f", 0.0265, 0.4379, 0.6624], ["Hf", "18f", 0.0532, 0.8782, 0.3307], ["Zr", "3a", 0, 0, 0], ["N", "3b", 0, 0, 0.5], ["N", "18f", 0.0522, 0.872, 0.8316]], "relaxed_in": "r²SCAN", "starting_structure": "a calculated one from the Alexandria database"}, "values": {"filled_shells": {"Hf 5d": {"electrons_per_atom": 2.7, "centre_eV": -2.54, "lower_mark_eV": -6.2, "upper_mark_eV": -0.4}, "Zr 4d": {"electrons_per_atom": 2.5, "centre_eV": -4.06, "lower_mark_eV": -7.0, "upper_mark_eV": -0.9}, "N 2p": {"electrons_per_atom": 4.1, "centre_eV": -5.52, "lower_mark_eV": -6.9, "upper_mark_eV": -3.7}}, "states_at_the_fermi_level_per_eV_per_atom": 0.58, "mean_states_per_eV_per_atom_in_ranges_from_the_fermi_level": {"−1.5 to 0 eV": 0.5, "−0.3 to 0 eV": 0.49, "0 to 0.3 eV": 0.61, "0 to 1.5 eV": 0.47}, "shares_at_the_fermi_level_percent": {"Hf 5d": 84, "N 2p": 6, "Zr 4d": 2, "the rest": 8}, "states_at_the_fermi_level_per_eV_per_atom_of_its_element": {"Hf 5d": 0.81, "Zr 4d": 0.26, "N 2p": 0.1}}, "ground_state": {"method": "r²SCAN", "program": "our DFT code", "energy_above_hull_meV_per_atom": 94, "magnetic_order": "none"}, "notes_on_the_results": {"notes": ["Within 1.5 eV of the Fermi level the density of states, per eV and atom and averaged over about 0.1 eV, is highest (0.65) at the lower end of that range. Within 1.5 eV of the Fermi level it is lowest (0.21) at +1.10 eV."]}, "run_times": {"this_property": ["Our DFT code, r²SCAN single point with density of states (20 atoms, 6×6×6 k-mesh, 11×11×11 k-mesh for the density of states): 2.1 min on 16 vCPUs (Intel Xeon)."]}}